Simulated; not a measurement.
{"formula": "CaCd2NpO6", "space_group": "R3", "property": "electric field gradients and quadrupole couplings", "method": {"name": "r²SCAN+U (U = 1 eV on Np)", "program": "dft", "known_error": "In our tests on 74 crystals, none a known magnet or with a U, 83 quadrupole couplings lay typically 10% from the measured ones, but small ones can be far off, and in four salts with nearly degenerate d orbitals Fe's Mössbauer splittings were mostly 1.6 to 3 times too large."}, "notes": ["The gradients are for atoms at rest. Vzz is the tensor's principal value of largest size. A coupling is the size of eQVzz/h, for the isotope's tabulated quadrupole moment Q (Stone, IAEA, INDC(NDS)-0833, 2021). A site's number counts its element's sites in the structure's order.", "Spin–orbit coupling is left out, which can move the gradients at and beside Np. In our tests it moved some heavy elements' by next to nothing, and Bi's in Bi₂Se₃ by over half.", "The gradients are those of the magnetic state, whose order, uneven filling of the orbitals or slight distortion can give a site a gradient or an asymmetry that the structure's symmetry forbids. Where it makes a site's atoms differ, the largest is given. An NQR line leaves out the hyperfine field of that order, which would split it.", "The remaining notes are on the crystal's structure and ground state.", "The ground state's moments on neptunium are the spins alone, without the orbital moments that spin–orbit coupling brings. The real moments on neptunium, and their order, may be quite different, or they may vanish.", "With spin–orbit coupling a gap in r²SCAN+U is usually too narrow, so it needn't be nearer the real one than the gap without.", "r²SCAN+U can choose the wrong magnetic order, or give one to a crystal that really has none."], "caution": "Some of these results are doubtful; see the notes after them.", "structure": {"cell": {"a": 5.696, "c": 15.1}, "sites": [["Ca", "3a", 0, 0, 0], ["Cd", "3a", 0, 0, 0.2145], ["Cd", "3a", 0, 0, 0.7217], ["Np", "3a", 0, 0, 0.5072], ["O", "9b", 0.0137, 0.7233, 0.5932], ["O", "9b", 0.0397, 0.339, 0.1016]], "relaxed_in": "r²SCAN+U (U = 1 eV on Np)", "starting_structure": "a calculated one from the Alexandria database"}, "values": {"sites": {"Ca": {"Vzz_1e21_V_per_m2": 0.64, "asymmetry": 0.0, "isotope": "43Ca", "quadrupole_coupling_size_MHz": 0.636, "highest_NQR_line_MHz": 0.136}, "Cd1": {"Vzz_1e21_V_per_m2": 9.45, "asymmetry": 0.0}, "Cd2": {"Vzz_1e21_V_per_m2": 7.26, "asymmetry": 0.0}, "Np": {"Vzz_1e21_V_per_m2": null}, "O1": {"Vzz_1e21_V_per_m2": -2.73, "asymmetry": 0.82, "Vzz_axis": "at 77° to its shortest bond (to Np)", "isotope": "17O", "quadrupole_coupling_size_MHz": 1.69, "highest_NQR_line_MHz": 0.461}, "O2": {"Vzz_1e21_V_per_m2": 3.37, "asymmetry": 0.84, "Vzz_axis": "at 42° to its shortest bond (to Np)", "isotope": "17O", "quadrupole_coupling_size_MHz": 2.09, "highest_NQR_line_MHz": 0.567}}}, "ground_state": {"method": "r²SCAN+U", "program": "dft", "energy_above_hull_meV_per_atom": 34, "magnetic_order": "ferromagnetic", "kind_of_order_is_decided_in_this_method": false}, "notes_on_the_results": {"notes": ["In 10²¹ V/m², Vzz comes out as −1.33 (asymmetry 0.00) at Np. That isn't given as a value, since the f shell may be partly filled, and this calculation can't be relied on for which of its orbitals are filled.", "By Löwdin's projections, O1's p orbital along the axis of Vzz holds 1.69 electrons, and the two across it 1.63 each on average; O2's p orbital along the axis of Vzz holds 1.61 electrons, and the two across it 1.68 each on average. These counts move charge from anions to cations, so they compare only between sites with like neighbours, and to about 0.03 electron. In our tests an imbalance of under 0.2 electron followed the gradient poorly.", "Where the asymmetry is near 1, Vzz's sign and axis say little.", "The remaining notes are on the crystal's structure and ground state.", "The magnetic order is undecided, since the lowest states are too close to rank with confidence.", "The electrons with a U may settle in several states, and this is the lowest that a search found in this cell."]}, "run_times": {"this_property": ["r²SCAN+U single point with electric field gradients (10 atoms, 392 k-points, spin-polarised): 46 s on 16 vCPUs (Intel Xeon).", "r²SCAN+U single point (10 atoms, 392 k-points, spin-polarised): 78 s on 16 vCPUs (Intel Xeon).", "Together these used 33 vCPU-minutes."]}}